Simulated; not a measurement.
{"step": "CH3CNHCH3* → CH3CNHCH2* + H*", "face": "Ru(0001)", "about": "Part of a network of reactions for the thermal atomic layer deposition of Ru on itself. The slab was cut from the crystal at rev-vdW-DF2's lattice (a = 2.711, c = 4.276 Å), and is 6.4 Å thick, with its lowest 50% of atoms held. In rev-vdW-DF2's tests of this slab with Cl, CO and an adatom, a finer k-mesh than the energies' moved an energy of adsorption by up to 0.01 eV (0.5%), a wider cell (where the site was the same) by 0.01 eV (0.6%), and more held layers by 0.07 eV (3.3%), where the percentages are of those energies' mean size.", "method": "Plane-wave PAW DFT in our DFT code. rev-vdW-DF2 made the structures and vibrations, from starts that learned potentials proposed, and r²SCAN+rVV10, optB88-vdW and RPBE are single points on those structures. optB88-vdW is close kin to rev-vdW-DF2, so their agreement shows little, and RPBE has no dispersion, so it binds large fragments too weakly. A star marks what is adsorbed. Each fragment is alone in its cell on a clean face, where a film that grows is crowded and rough. Energies are electronic, with no zero-point energy unless they say so. The slab is Ru64, with its lowest 32 atoms held, in a cell of 1.02 nm² by 22.5 Å, with a dipole correction. Its k-mesh is 2×2 shifted for structures and 3×3 shifted for energies, which are extrapolated from a Gaussian smearing of 0.2 eV. Each energy had a search for lower electronic states. rev-vdW-DF2's also tested for a magnet, and the other methods have spin only where it found one. Wavenumbers are with the slab held still, so by the reduced mass the stretch of a bond to one of its atoms is too low, by up to about half where that atom is much the lighter. Reactants and products are each at their lowest found, and apart, from runs that aren't among those timed here. Atoms count as bonded within 1.22 times the sum of their covalent radii plus 0.1 Å, and hollows of different stacking aren't told apart.", "search": "The learned potential PET-MAD began 18 scans and 40 guesses with the bonds half made, and refined the lowest, which it also tried at 24 other places. Another learned potential climbed from 32 copies of the lowest tops. DFT tried 4 of the lowest paths, and a lower one may exist. Moves between sites and conformers are taken to be faster than the step. One calculator jumped between all these structures, which is the likely cause of any warning on its trajectory's energy.", "known_errors": ["Against 15 barriers of small molecules on Ru, Rh, Ir and NiAl, derived from measurements (three are those of functionals that match molecular beams, one of them RPBE), the mean absolute error was 0.41 eV (46% of the mean size) in rev-vdW-DF2, 0.50 (55%) in r²SCAN+rVV10, 0.35 (39%) in optB88-vdW and 0.16 (18%) in RPBE. On average rev-vdW-DF2 put the 7 from the gas 0.56 eV (77%) too low, the 5 splittings on the surface 0.29 eV (31%) too low and the 3 recombinations 0.28 eV (22%) too high. In rev-vdW-DF2, 29 differences between them of over 0.2 eV (0.87 on average) were 58% off, and 86% had the right sign. So rev-vdW-DF2 missed our pass mark (0.2 eV and 25%, with differences under 50% off and 85% right in sign). RPBE met it. Trends between faces are barely tested. No measured case had a halogen, a precursor or a large ligand, or was on Mo or a silicide.", "A random 162 steps were searched again on PET-MAD alone, about three times as hard and from another seed. In rev-vdW-DF2 its top was over 0.1 eV lower (about 14% of a typical barrier) in 24, and that much higher in 11. Only 10 of the lower ones were converged saddles that lead to the products, and those were at most 0.5 eV lower.", "As a test of the program alone, VASP made r²SCAN+rVV10 single points on the same structures for 1099 steps of smaller fragments without spin. Its barriers differed from our DFT code's by a mean 0.004 eV (0.6% of their mean size), and by at most 0.03."], "outcome": "The top is a saddle that was converged on DFT's forces, with a negative curvature along its mode. DFT relaxations from its two sides gave the structures before and after it. Those could stop at 0.05 eV/Å, so either may be a shelf and no true minimum.", "top_above_the_reactants_eV": {"rev-vdW-DF2": 0.76, "r²SCAN+rVV10": 0.77, "optB88-vdW": 0.88, "RPBE": 0.93, "range": "0.17 eV, 20% of their mean size (0.12 eV without RPBE)"}, "reaction_energy_eV": {"rev-vdW-DF2": -0.1, "r²SCAN+rVV10": -0.23, "optB88-vdW": 0.05, "RPBE": 0.17, "range": "0.40 eV, 291% of their mean size (0.28 eV without RPBE)", "signs": "differ"}, "rates": {"about": "By transition-state theory, at kT/h over the highest in free energy of the top and the two sides, with no tunnelling, diffusion or count of equivalent paths. Where two fragments meet, a constant is per site, and is to be multiplied by both coverages. The adsorbate's atoms vibrate harmonically on a rigid slab, with imaginary modes and those under 50 cm⁻¹ raised to that, which understates the entropy of what is loosely bound.", "°C": [200, 300, 400], "forward": {"rev-vdW-DF2_zero_point_change_to_the_top_eV": -0.17, "rev-vdW-DF2_prefactor_over_the_top_at_300_°C_per_s": "2.8e+12", "log10_rate_constant_per_s": {"rev-vdW-DF2": [6.2, 7.3, 8.1], "r²SCAN+rVV10": [6.0, 7.2, 8.0], "optB88-vdW": [4.9, 6.2, 7.2], "RPBE": [4.3, 5.8, 6.8], "range": [1.9, 1.5, 1.3], "range_without_RPBE": [1.3, 1.1, 0.9]}}, "backward": {"rev-vdW-DF2_zero_point_change_to_the_top_eV": -0.01, "rev-vdW-DF2_prefactor_over_the_top_at_300_°C_per_s": "9.4e+12", "log10_rate_constant_per_s": {"rev-vdW-DF2": [3.8, 5.4, 6.6], "r²SCAN+rVV10": [2.3, 4.2, 5.6], "optB88-vdW": [4.1, 5.7, 6.8], "RPBE": [4.8, 6.3, 7.3], "range": [2.5, 2.1, 1.7], "range_without_RPBE": [1.8, 1.5, 1.2]}}}, "in_rev-vdW-DF2": {"apart": {"CH3CNHCH3*": "C to 2 Ru; N to 1 Ru", "CH3CNHCH2*": "C to 1 Ru; N to 1 Ru; C to 3 Ru", "H*": "H to 3 Ru"}, "along_the_path": {"before": {"eV_against_the_top_on_the_structures_mesh": -0.77, "parting_C8–H11_Å": 1.1, "bonded": "C to 2 Ru; N to 1 Ru"}, "top": {"eV_against_the_top_on_the_structures_mesh": 0.0, "parting_C8–H11_Å": 1.49, "bonded": "C to 2 Ru; N to 1 Ru; C to 1 Ru; H to 1 Ru"}, "after": {"eV_against_the_top_on_the_structures_mesh": -0.56, "parting_C8–H11_Å": 2.35, "bonded": "C to 2 Ru; N to 1 Ru; C to 1 Ru; H to 3 Ru"}}, "at_the_top": {"bonds_to_the_slab_Å": {"C5–Ru(s)": [2.08, 2.14], "N6–Ru(s)": [2.12], "C8–Ru(s)": [2.34], "H11–Ru(s)": [1.73]}, "own_bonds_Å": {"C1–C5": 1.51, "C5–N6": 1.49, "N6–C8": 1.48}, "bader_charge_e": -0.41, "bader_charges_e": {"C1": 0.02, "C5": -0.05, "N6": -0.97, "C8": 0.13}, "work_function_eV": {"clean": 5.3, "with_it": 4.36}, "d_band_centre_of_the_bonded_atoms_when_clean_eV": -1.46, "largest_move_of_a_slab_atom_Å": 0.12, "wavenumbers_cm-1": "973i 129 154 191 208 237 296 383 423 503 549 627 758 799 875 951 961 1017 1049 1102 1137 1293 1337 1392 1402 1407 1632 2878 2920 2931 2984 2996 3290", "structure_Å": "C1 0.00 0.00 2.92; H2 -1.01 0.38 2.68; H3 -0.12 -0.91 3.54; H4 0.51 0.77 3.53; C5 0.79 -0.30 1.66; N6 2.17 -0.79 1.97; H7 2.18 -1.54 2.68; C8 3.18 0.26 2.24; H9 2.87 0.93 3.06; H10 4.14 -0.20 2.49; H11 2.71 1.34 1.33; Ru(s) -0.20 -1.40 0.11; Ru(s) 1.06 0.97 0.04; Ru(s) 2.51 -1.43 -0.02; Ru(s) 3.83 0.90 0.08"}}, "run_times": ["a search for a fragment's poses with the learned potential PET-MAD (75 atoms): 175 s on 16 vCPUs (AMD EPYC).", "a search for a step's saddles with the learned potential PET-MAD (75 atoms): 659 s on 16 vCPUs (AMD EPYC).", "rev-vdW-DF2 search for a saddle and its ends in our DFT code, with the learned potential PET-MAD choosing the steps, 2 runs (75 atoms): 349 to 831 s each on 16 vCPUs (AMD EPYC).", "rev-vdW-DF2 relaxation of a slab in our DFT code (64 atoms): 29 s on 16 vCPUs (AMD EPYC).", "rev-vdW-DF2 single point on a slab in our DFT code, with a search for lower electronic states, 3 runs (64 to 75 atoms): 16 to 316 s each on 16 vCPUs (AMD EPYC).", "r²SCAN+rVV10 single point on a slab in our DFT code, with a search for lower electronic states, 2 runs (64 to 75 atoms): 130 to 192 s each on 16 vCPUs (AMD EPYC).", "optB88-vdW single point on a slab in our DFT code, with a search for lower electronic states, 2 runs (64 to 75 atoms): 32 to 50 s each on 16 vCPUs (AMD EPYC).", "RPBE single point on a slab in our DFT code, with a search for lower electronic states, 2 runs (64 to 75 atoms): 24 to 57 s each on 16 vCPUs (AMD EPYC).", "searches for saddles and their ends with a learned potential, and not DFT (75 atoms): 15 s on one shared H100.", "rev-vdW-DF2 force constants of an adsorbate by finite differences in our DFT code, 2 runs (75 atoms): 478 to 636 s each on 16 vCPUs (AMD EPYC)."]}